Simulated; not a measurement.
{"formula": "Na3La2CeS6", "space_group": "C2/m", "property": "Bader charges", "method": {"name": "r²SCAN+rVV10, with Bader's analysis of the density", "program": "our DFT code", "known_error": "In our tests on over 100 crystals, our DFT code's and VASP's mean charges of an element differed by 0.01 e in the median, and by about 0.3 e at most, in perchlorates, where our DFT code's match a calculation with all the electrons."}, "notes": ["A Bader charge is not an oxidation state: in a salt it's usually smaller, and in an alloy it also counts how the atoms share the space.", "Our own script averages the atoms' charges, and gives any maximum of the density on a bond between two like atoms of a non-metal or metalloid to those atoms.", "The remaining notes are on the crystal's structure and ground state.", "r²SCAN leaves the 4f electron of trivalent Ce at the Fermi level, which can make an insulator a metal. A partly filled 4f shell has several states in r²SCAN, and a calculation can end in one that is up to 0.1 eV per atom above the lowest.", "r²SCAN+rVV10 can choose the wrong magnetic order, or give one to a crystal that really has none."], "caution": "The crystal's structure or ground state is in some doubt; see the notes after the results.", "values": {"mean_charges_e": {"Na": 0.86, "La": 1.91, "Ce": 1.87, "S": -1.38}, "mean_basin_volumes_Å3": {"Na": 9.6, "La": 21.0, "Ce": 20.3, "S": 34.6}}, "structure": {"cell": {"a": 7.258, "b": 12.572, "c": 6.983, "beta": 110.27}, "sites": [["Na", "2a", 0, 0, 0], ["Na", "4g", 0, 0.3341, 0], ["La", "4h", 0, 0.1667, 0.5], ["Ce", "2d", 0, 0.5, 0.5], ["S", "4i", 0.249, 0, 0.7379], ["S", "8j", 0.2448, 0.3348, 0.7388]], "relaxed_in": "r²SCAN+rVV10", "starting_structure": "a calculated one from the Alexandria database"}, "ground_state": {"method": "r²SCAN+rVV10", "program": "our DFT code", "energy_above_hull_meV_per_atom": 0, "magnetic_order": "ferromagnetic", "kind_of_order_is_decided_in_this_method": false}, "notes_on_the_results": {"notes": ["The remaining notes are on the crystal's structure and ground state.", "The magnetic order is undecided, since the lowest states are too close to rank with confidence.", "Beside the open 4f shell of trivalent Ce, the gap in r²SCAN+rVV10 usually opens at the 4f levels, and one of this size was typically a third of HSE06's in our tests."]}, "run_times": {"this_property": ["Our DFT code, r²SCAN+rVV10 single point with Bader charges (12 atoms, 150 k-points, spin-polarised): 1.7 min on 16 vCPUs (Intel Xeon)."]}}